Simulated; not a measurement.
{"formula": "KAgO2", "space_group": "Pmmm", "property": "spin–orbit splittings at the band edges", "method": {"name": "r²SCAN with spin–orbit coupling", "program": "dft", "known_error": "In our tests on 11 semiconductors with no atom heavier than tellurium, r²SCAN's split-off energies were typically 5% under the measured ones (in Carrier and Wei, arXiv:cond-mat/0403409), while its gaps are usually too narrow, and its spin splittings have had only one test against measurement (Sakano et al., arXiv:1205.3005)."}, "notes": ["The bands, and so the gap, were made self-consistent with spin–orbit coupling, with no atom moved.", "The crystal has an inversion, which with time reversal keeps every level twofold, so no band's spins are split.", "Coordinates of k are in the reciprocal axes of the conventional cell.", "The remaining notes are on the crystal's structure and ground state.", "In our tests on oxides and fluorides of Cu or Ag that is beyond divalent, the gap in r²SCAN was typically 45 to 65% narrower than HSE06's, which may itself be too wide."], "values": {"r²SCAN_gap_without_the_coupling_eV": 0.98, "r²SCAN_gap_with_the_coupling_eV": 0.99, "valence_top_at": "zone-boundary point k = (0.5, 0, 0.5)", "conduction_bottom_at": "near k = (0.28, 0, 0.5)", "valence_spin_splitting_meV": 0, "valence_spin_splitting_coefficient_α_eV_Å": 0, "conduction_spin_splitting_meV": 0, "conduction_spin_splitting_coefficient_α_eV_Å": 0}, "structure": {"cell": {"a": 2.984, "b": 3.575, "c": 5.868}, "sites": [["K", "1a", 0, 0, 0], ["Ag", "1g", 0, 0.5, 0.5], ["O", "2t", 0.5, 0.5, 0.271]], "relaxed_in": "r²SCAN", "starting_structure": "a calculated one from the Materials Project"}, "ground_state": {"method": "r²SCAN", "program": "dft", "energy_above_hull_meV_per_atom": 0, "magnetic_order": "none"}, "notes_on_the_results": {"notes": ["Without the coupling, neither edge is a threefold level that lies clear of the other bands, so no split-off energy is given."]}, "run_times": {"this_property": ["r²SCAN+SOC single point with band energies (4 atoms, 144 k-points, with a search for the band edges over many further k-points): 11 s on 4 vCPUs (Intel Xeon)."]}}